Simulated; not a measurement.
{"formula": "Mn2Al3", "space_group": "P-1", "property": "orbital make-up of the electronic states", "method": {"name": "r²SCAN, with Löwdin's projections of the states", "program": "our DFT code", "known_error": "In our tests on 61 crystals, our DFT code and VASP agreed within 0.05 eV on a centre and 1 point on a share nine times in ten, but another choice of orbitals often changes a share by 10 to 60% of itself, and typically moves a centre by 0.1 eV, or by 0.3 for an early metal's d and 0.7 for a metal's p."}, "notes": ["Our DFT code projects the states on free atoms' orbitals, made orthogonal by Löwdin's method, and our own script averages over energy, so counts and shares are approximate.", "A shell's centre is the mean energy of the middle 80% of its filled states, over all its element's atoms, and its marks are the means around their 10% and 90% points. Its count includes its share of the bonds, so a formally empty shell has one too.", "Energies are from the Fermi level, and states are counted down to −12 eV, or −17 for Al 3p. A shell may have gaps between its marks, so its centre is a mean and needn't be a level. Weight in a distant band can pull a mark far out, and the centre too.", "Densities of states are of both spins, and are converged to about 5%, except beside narrow peaks and in dips. Those at the Fermi level are averaged over about 0.1 eV, so beside a steep edge they take in its tail.", "The rest of the states lies in shells that aren't named, such as most elements' outer s, or in no orbital, as between the atoms. Most metals' empty p shells aren't projected on, so their neighbours' counts and shares take in part of that weight.", "The remaining notes are on the crystal's structure and ground state.", "r²SCAN can give a metal moments that are too large, or that the real one lacks, and can choose the wrong order.", "r²SCAN's large moments on Mn made several metals' volumes over 5% too large in our tests."], "caution": "The crystal's structure or ground state is in some doubt; see the notes after the results.", "values": {"filled_shells": {"Mn 3d": {"electrons_per_atom": 5.8, "centre_eV": -2.55, "lower_mark_eV": -4.3, "upper_mark_eV": -0.7}, "Al 3p": {"electrons_per_atom": 2.4, "centre_eV": -3.97, "lower_mark_eV": -8.0, "upper_mark_eV": -0.9}}, "states_at_the_fermi_level_per_eV_per_atom": 0.42, "mean_states_per_eV_per_atom_in_ranges_from_the_fermi_level": {"−1.5 to 0 eV": 0.56, "−0.3 to 0 eV": 0.47, "0 to 0.3 eV": 0.42, "0 to 1.5 eV": 0.51}, "shares_at_the_fermi_level_percent": {"Mn 3d": 63, "Al 3p": 25, "the rest": 12}, "states_at_the_fermi_level_per_eV_per_atom_of_its_element": {"Mn 3d": 0.66, "Al 3p": 0.17}}, "structure": {"cell": {"a": 4.748, "b": 4.77, "c": 7.096, "alpha": 82.78, "beta": 71.03, "gamma": 68.47}, "sites": [["Mn", "2i", 0.0457, 0.2525, 0.4056], ["Mn", "2i", 0.3379, 0.7562, 0.8094], ["Al", "2i", 0.1445, 0.7518, 0.208], ["Al", "2i", 0.2472, 0.2523, 0.0071], ["Al", "2i", 0.4561, 0.2493, 0.5936]], "relaxed_in": "r²SCAN", "starting_structure": "a calculated one from the Alexandria database"}, "ground_state": {"method": "r²SCAN", "program": "our DFT code", "energy_above_hull_meV_per_atom": 31, "magnetic_order": "antiferromagnetic"}, "notes_on_the_results": {"notes": ["Within 1.5 eV of the Fermi level the density of states, per eV and atom and averaged over about 0.1 eV, is highest (0.74) at +1.30 eV. Within 1.5 eV of the Fermi level it is lowest (0.40) at +0.60 eV.", "The remaining notes are on the crystal's structure and ground state.", "The crystal's relaxation began in space group Fdd2 with 10 atoms in the primitive cell, and didn't keep that symmetry.", "Against the structure on which the magnetic orders were first compared, the lowest one's relaxation strains the crystal by up to 7.5% and shifts atoms by up to 0.34 Å."]}, "run_times": {"this_property": ["Our DFT code, r²SCAN single point with density of states (20 atoms, 210 k-points, 1,170-point k-mesh for the density of states, spin-polarised): 4.9 min on 16 vCPUs (AMD EPYC)."]}}